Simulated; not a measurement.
{"formula": "ZnIr2Te4", "space_group": "Fd-3m", "property": "effective masses", "method": {"name": "r²SCAN+rVV10 without spin–orbit coupling or phonons, as the bare bands' conductivity masses, averaged over each edge's carriers at 300 K", "program": "The DFT code and BoltzTraP2 26.3.1", "known_error": "In our tests against HSE06 with spin–orbit coupling, r²SCAN's mean masses were 8% off for the electrons of 12 semiconductors and 13% off for the holes of nine, which were mostly too light."}, "notes": ["The distance to the next band is the least at one k-point, among the states within 0.1 eV of the edge.", "Spin–orbit coupling on its heavy atoms can change the masses markedly.", "Coordinates of k are in the reciprocal axes of the conventional cell.", "The remaining notes are on the crystal's structure and ground state.", "Without spin–orbit coupling, a narrow gap in r²SCAN+rVV10 of a compound of Sb, Te, Hg or Tl can be too wide as well as too narrow.", "With spin–orbit coupling a gap in r²SCAN+rVV10 is usually too narrow, so it needn't be nearer the real one than the gap without."], "caution": "Some of these results are doubtful; see the notes after them.", "structure": {"origin_choice": 2, "cell": {"a": 11.193}, "sites": [["Zn", "8a", 0.125, 0.125, 0.125], ["Ir", "16d", 0.5, 0.5, 0.5], ["Te", "32e", 0.2634, 0.2634, 0.2634]], "relaxed_in": "r²SCAN+rVV10", "starting_structure": "a calculated one from the Open Quantum Materials Database"}, "values": {"electron_mass_mₑ": 0.46, "electron_density_of_states_mass_mₑ": 2.1, "effective_density_of_conduction_states_at_300_K_per_cm3": 7.4e+19, "conduction_bottom_at": "near k = (1, 0.14, 0.14)", "distance_to_the_next_conduction_band_eV": 0.0, "hole_mass_mₑ": 2.2, "hole_density_of_states_mass_mₑ": 11, "effective_density_of_valence_states_at_300_K_per_cm3": 9.5e+20, "valence_top_at": "near k = (0.38, 0.29, 0)", "distance_to_the_next_valence_band_eV": 0.0}, "ground_state": {"method": "r²SCAN+rVV10", "program": "dft", "energy_above_hull_meV_per_atom": 48, "magnetic_order": "none"}, "notes_on_the_results": {"notes": ["HSE06 puts the valence top at Γ, so the holes' masses may differ from these."]}, "run_times": {"this_property": ["r²SCAN+rVV10 single point with band energies, 2 runs (14 atoms, 4×4×4 k-mesh): 11 s (bands at 2 k-points) and 13 s (bands at 16 k-points) on 4 vCPUs (AMD EPYC).", "r²SCAN+rVV10 single point with band energies, 5 runs (14 atoms, 4×4×4 k-mesh): from 15 s (bands at 173 k-points) to 26 s (bands at 320 k-points) on 16 vCPUs (AMD EPYC), summing to 1.7 min.", "BoltzTraP2, band interpolation and Boltzmann transport (14 atoms, 7 bands, 486 irreducible k-points): 11 s on 4 vCPUs (AMD EPYC).", "Together these used 29 vCPU-minutes."]}}